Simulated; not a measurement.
{"material": "amorphous Zn₈₀Sn₂₀ oxide", "family": "amorphous oxide semiconductors", "design": {"base": "Zn", "second": "Sn", "second_percent": 20, "third": null, "third_percent": 0, "fourth": null, "fourth_percent": 0}, "nominal_atomic_percent": {"O": 54.55, "Sn": 9.09, "Zn": 36.36}, "method": "One cell of this glass, which learned potentials quenched from the melt and DFT then relaxed. One cell's values scatter about the glass's. Springs kept the hot anions from pairing. So fast a quench leaves more disorder than a real glass has, and the composition may really crystallise or unmix. VASP then calculated the cells in r²SCAN+rVV10 at one k-point, without spin. A cell counts as relaxed if no force is over 0.15 eV/Å. A learned potential proposes how the ions follow a strain or a field, and directions in which it slides are pinned. That can leave one cell's modulus a fifth too high. The moduli are Voigt's averages, an upper bound. Neighbours are counted within 1.32 times the cation's usual distance to its three nearest anions, and their means are over the cations. The mean bond length averages each kind of bond's median. The formation energy is from the elements' crystals and molecules, whose runs had their own cutoff and k-meshes, with no correction. The electrons' responses are plain r²SCAN's. ε∞ is from our DFT code, by perturbation theory on a 3×3×3 mesh, with the cells as VASP had relaxed them. The ions' part of κ is VASP's, with Born charges from a finite field at one k-point. The spectrum is VASP's, of independent electrons on a 3×3×3 mesh, with the empty bands raised by HSE06's shift. Tauc's line is fitted where α is 30,000 to 200,000 per cm, and no gap is given where it ends well below the cells' lowest transitions. The index is at 633 nm, from our DFT code's ε∞, with that spectrum's dispersion.", "check_against_measurements": {"summary": "Against measurements on dense films and bulk glasses of oxides and oxynitrides, this method's mean error, and its root-mean-square error in a change, were: density 1% low and 5% (45 cases); Young's modulus 18% low and 21% (29 cases); index 1% high and 3% (34 cases); dielectric constant κ 3% low and 37% (76 cases); Tauc gap 13% low and 23% (31 cases, and 1 with no value). Over amorphous materials of all sorts, they were 1% high and 2% for 50 bond lengths, and 1% high and 13% for 53 coordination numbers. No formation energy or thermal conductivity was compared. Those cases had ε∞ from VASP's finite field at one k-point, so the index and κ with our DFT code's ε∞ haven't been compared with measurements.", "properties": {"density": {"bar": "met", "least_change_taken_as_resolved": "12%"}, "Young's modulus": {"bar": "missed, with an error in a change of 21% (23% among films), against a bar of 11% and 64% for predicting no change", "least_change_taken_as_resolved": "26%"}, "refractive index": {"bar": "missed, with an error in a change of 4.1% among films, against a bar of 3.5% and 19% for predicting no change", "least_change_taken_as_resolved": "7%"}, "dielectric constant κ": {"bar": "missed, with an error in a change of 37% (45% among films), against a bar of 15% and 90% for predicting no change", "least_change_taken_as_resolved": "57%"}, "mean bond length": {"bar": "missed, with an error in a change of 2.7% among films, against a bar of 2% and 22% for predicting no change", "least_change_taken_as_resolved": "4%"}, "mean coordination number": {"bar": "missed, with an error in a change of 13% (15% among films), against a bar of 10% and 69% for predicting no change", "least_change_taken_as_resolved": "17%"}}}, "atoms_in_the_cell": {"O": 54, "Sn": 9, "Zn": 36}, "density_g_per_cm3": 5.938, "youngs_modulus_gpa": 97.654, "mean_coordination": 4.556, "mean_bond_length_angstrom": 1.999, "formation_energy_ev_per_atom": -1.615, "static_dielectric_constant": 16.208, "refractive_index": 2.158, "bulk_modulus_gpa": 95.248, "shear_modulus_gpa": 36.736, "electronic_dielectric_constant": 4.356, "hse06_gap_between_levels_at_gamma_ev": 2.361, "failures": [], "structure_from_the_learned_potential": {"cubic_cell_side_angstrom": 10.665, "positions_angstrom": {"O": [[8.07, 2.555, 6.147], [8.126, 3.231, 2.842], [0.204, 4.571, 2.469], [8.357, 6.129, 1.591], [5.636, 3.858, 6.51], [1.439, 10.088, 1.251], [5.956, 6.386, 3.004], [7.711, 5.373, 5.143], [0.999, 8.804, 8.983], [6.639, 4.295, 0.326], [4.967, 7.637, 7.662], [10.107, 5.825, 6.368], [7.408, 9.406, 8.341], [10.239, 3.394, 7.495], [5.601, 2.309, 8.759], [9.432, 6.894, 9.231], [4.171, 5.954, 5.402], [6.697, 7.124, 10.211], [1.072, 0.704, 7.141], [4.354, 5.18, 9.438], [4.446, 3.746, 3.682], [0.674, 6.972, 0.823], [9.868, 7.877, 3.639], [3.739, 1.603, 4.968], [1.658, 7.707, 6.139], [8.952, 0.151, 5.596], [2.76, 3.48, 7.255], [4.694, 2.545, 1.132], [9.792, 8.482, 6.501], [1.325, 5.783, 8.44], [6.963, 8.923, 2.5], [10.204, 1.769, 0.608], [7.511, 4.956, 8.258], [6.886, 1.01, 0.568], [1.536, 3.427, 10.237], [3.291, 5.153, 1.59], [1.893, 4.512, 4.982], [4.18, 0.034, 2.291], [9.14, 9.354, 0.442], [6.166, 0.206, 6.587], [6.474, 1.106, 3.702], [1.894, 2.203, 2.476], [1.582, 10.192, 4.282], [3.528, 9.997, 7.256], [5.132, 9.981, 9.885], [9.292, 1.243, 8.738], [2.952, 0.754, 10.048], [3.86, 7.914, 0.386], [9.572, 4.341, 10.435], [10.29, 2.242, 4.834], [9.343, 0.366, 2.841], [4.49, 9.055, 4.741], [2.705, 7.327, 3.222], [7.111, 7.907, 5.639]], "Sn": [[5.455, 9.59, 7.96], [8.639, 4.447, 6.679], [8.014, 5.557, 10.197], [3.847, 3.87, 5.636], [0.265, 7.384, 7.725], [9.922, 1.426, 6.839], [8.429, 1.566, 4.172], [3.855, 1.972, 2.932], [4.986, 1.253, 10.242]], "Zn": [[1.451, 1.407, 0.426], [0.312, 8.967, 5.033], [2.047, 10.364, 8.518], [3.066, 9.227, 3.385], [0.359, 8.839, 0.158], [1.765, 4.048, 1.388], [8.214, 8.421, 9.684], [8.886, 7.084, 5.19], [6.891, 2.739, 1.419], [7.47, 5.125, 3.181], [4.72, 7.108, 9.553], [10.176, 6.451, 2.307], [4.172, 5.762, 3.291], [6.36, 2.054, 6.978], [2.419, 0.486, 5.839], [10.338, 2.786, 9.467], [2.526, 6.955, 1.301], [5.992, 6.31, 6.087], [6.055, 8.128, 4.046], [5.672, 4.239, 8.441], [0.761, 3.401, 3.911], [8.028, 9.434, 6.543], [8.915, 9.174, 2.437], [2.053, 6.415, 4.771], [6.238, 10.605, 2.093], [3.288, 9.711, 0.534], [2.714, 4.294, 8.988], [8.8, 0.54, 10.512], [9.635, 3.371, 1.537], [4.772, 4.57, 0.594], [0.323, 5.683, 10.102], [3.544, 8.156, 6.327], [0.605, 0.384, 2.787], [1.072, 4.478, 6.841], [5.239, 0.173, 4.934], [6.618, 7.341, 1.441]]}}, "structure_relaxed_by_dft": {"cubic_cell_side_angstrom": 10.622, "positions_angstrom": {"O": [[8.017, 2.553, 6.106], [8.097, 3.221, 2.827], [0.262, 4.553, 2.495], [8.423, 6.047, 1.603], [5.621, 3.947, 6.545], [1.489, 9.979, 1.269], [5.874, 6.355, 2.882], [7.694, 5.359, 5.084], [1.09, 8.739, 8.971], [6.626, 4.251, 0.223], [4.956, 7.601, 7.615], [10.092, 5.804, 6.327], [7.35, 9.42, 8.336], [10.193, 3.369, 7.465], [5.546, 2.264, 8.687], [9.439, 6.895, 9.225], [4.144, 5.985, 5.409], [6.668, 7.107, 10.16], [1.055, 0.679, 7.101], [4.336, 5.126, 9.422], [4.461, 3.755, 3.699], [0.731, 6.908, 0.793], [9.841, 7.854, 3.638], [3.746, 1.603, 4.965], [1.626, 7.699, 6.1], [8.911, 0.137, 5.557], [2.742, 3.395, 7.209], [4.71, 2.551, 1.142], [9.729, 8.463, 6.529], [1.36, 5.751, 8.385], [6.853, 8.857, 2.42], [10.201, 1.741, 0.676], [7.535, 5.003, 8.229], [6.875, 1.013, 0.543], [1.523, 3.437, 10.197], [3.299, 5.146, 1.61], [1.891, 4.505, 4.963], [4.177, 0.043, 2.253], [9.126, 9.305, 0.443], [6.137, 0.214, 6.537], [6.406, 1.143, 3.689], [1.93, 2.192, 2.463], [1.53, 10.205, 4.252], [3.51, 9.938, 7.195], [5.066, 9.917, 9.862], [9.284, 1.203, 8.723], [2.945, 0.777, 10.002], [4.067, 7.836, 0.516], [9.537, 4.296, 10.378], [10.237, 2.223, 4.81], [9.217, 0.312, 2.812], [4.455, 8.983, 4.663], [2.623, 7.309, 3.211], [7.06, 7.878, 5.624]], "Sn": [[5.407, 9.567, 7.916], [8.609, 4.44, 6.639], [8.024, 5.594, 10.227], [3.842, 3.898, 5.636], [0.287, 7.359, 7.706], [9.868, 1.413, 6.81], [8.375, 1.569, 4.142], [3.891, 1.974, 2.947], [4.976, 1.248, 10.213]], "Zn": [[1.481, 1.398, 0.46], [0.255, 9.021, 5.055], [2.051, 10.337, 8.48], [2.983, 9.219, 3.355], [0.364, 8.769, 0.155], [1.799, 4.019, 1.405], [8.164, 8.402, 9.65], [8.852, 7.073, 5.183], [6.887, 2.751, 1.401], [7.454, 5.189, 3.111], [4.71, 7.024, 9.446], [10.208, 6.428, 2.315], [4.109, 5.772, 3.346], [6.288, 2.077, 6.896], [2.421, 0.495, 5.813], [10.305, 2.75, 9.439], [2.556, 6.936, 1.289], [5.995, 6.235, 6.134], [6.038, 8.03, 4.009], [5.767, 4.198, 8.536], [0.802, 3.334, 3.907], [7.964, 9.409, 6.53], [8.806, 9.039, 2.398], [1.853, 6.404, 4.698], [6.244, 10.593, 2.098], [3.333, 9.661, 0.538], [2.736, 4.22, 8.929], [8.782, 0.536, 10.505], [9.617, 3.404, 1.545], [4.792, 4.58, 0.648], [0.375, 5.585, 10.055], [3.547, 8.031, 6.226], [0.522, 0.352, 2.728], [1.069, 4.449, 6.816], [5.205, 0.119, 4.895], [5.976, 7.514, 1.297]]}}, "run_times": ["r²SCAN response to a field in our DFT code, 4 runs (99 atoms): 26 to 32 s each on one H100."]}